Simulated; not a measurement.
{"formula": "Fe3Al2Si3O12", "space_group": "Ia-3d", "property": "relaxed structure and ground state", "method": {"name": "PBEsol", "program": "dft", "in_general": "The crystal is relaxed with density functional theory in a plane-wave PAW code, using PBEsol, a GGA functional, with spin. DFT starts from a learned potential's guess (PET-MAD or PET-OMat) where that lies near the starting structure, and from the starting structure too where the guess goes far. A few collinear magnetic orders are tried wherever a moment survives, and the relaxation keeps the starting symmetry unless such an order lowers it. All this is at 0 K, for perfectly ordered crystals, without zero-point energy, spin–orbit coupling, a Hubbard U or long-range dispersion forces.", "caveats": ["The ground state's runs didn't search the filling of the open d or f shell, so a state of lower energy, perhaps with a gap, may have been missed."]}, "structure": {"cell": {"a": 11.485}, "sites": [["Fe", "24c", 0.125, 0, 0.25], ["Al", "16a", 0, 0, 0], ["Si", "24d", 0.375, 0, 0.25], ["O", "96h", 0.0337, 0.0514, 0.6526]], "relaxed_in": "PBEsol", "starting_structure": "a measured one from the Crystallography Open Database", "before_relaxation": {"space_group": "Ia-3d", "cell": {"a": 11.525}, "sites": [["Fe", "24c", 0.125, 0, 0.25], ["Al", "16a", 0, 0, 0], ["Si", "24d", 0.375, 0, 0.25], ["O", "96h", 0.034, 0.049, 0.6528]]}}, "values": {"volume_Å3_per_atom": 9.47, "density_g_per_cm3": 4.37, "formation_energy_eV_per_atom": -2.26, "band_gap_eV": 0.0, "magnetic_order": "antiferromagnetic", "net_spin_moment_μB_per_formula_unit": 0.0, "largest_atomic_spin_moment_μB": 3.44}, "measured": ["Measured at 293 K: a = 11.525 Å (Physics and Chemistry of Minerals 19, 121, 1992; COD 9006109). That crystal was made under high pressure. The relaxed volume is 1.0% smaller. In the measured cell, the relaxed fractional coordinates put every atom within 0.03 Å of its measured place."], "notes_on_the_results": {"notes": ["Relaxed Fe₃Al₂Si₃O₁₂: space group Ia-3d, 80 atoms in the primitive cell, 9.47 Å³ per atom, 4.37 g/cm³", "Neighbours: Fe has 8 O (4 at 2.22 and 4 at 2.34 Å). Al has 6 O at 1.89 Å [AlO₆ octahedron]. Si has 4 O at 1.64 Å [SiO₄ tetrahedron, angles 101 to 114°]. O has 1 Si at 1.64 Å, 1 Al at 1.89 Å (Si–O–Al 131°) and 2 Fe at 2.22 and 2.34 Å. The shortest Fe–Si distance is 2.87 Å, Fe–Al 3.21 Å, Al–Si 3.21 Å, Fe–Fe 3.52 Å and Si–Si 3.52 Å.", "Formation energy: −2.260 eV per atom, from hcp Fe (space group P6_3/mmc, antiferromagnetic in PBEsol, unlike the real metal; PBEsol puts this form 37 meV per atom lower than bcc Fe), fcc Al (space group Fm-3m), Si (space group Fd-3m) and O₂ molecules.", "Magnetism: undecided, since the lowest states are too close to rank with confidence. One has a net moment of 12.0 μB per formula unit, and the results here are for another, which is antiferromagnetic, with no net moment. Spins are parallel out to 3.52 Å, and opposed in all of the Fe–Fe pairs at 5.37 Å and in all at 5.74 Å. The moments within atomic spheres, whose radii are about 0.4 of each atom's shortest bond and so grow with it, are Fe ±3.44, O ±0.06 μB.", "This is the lowest state found from 24 collinear starts. On the structure relaxed from parallel spins, rougher runs with fewer k-points give the states these energies in meV per Fe, by the share of Fe–Fe pairs that are opposed: this order (none at 3.52 Å and all at 5.37 Å), −3.8; parallel, 0; 1/3 at 3.52 Å and 2/3 at 5.37 Å, +7.1; 1/4 at 3.52 Å and half at 5.37 Å, +8.3. With the full k-points, and relaxed only where that promised a gain, this state lies 3.8 meV per Fe below parallel spins. Relaxing this order promised next to no gain, so its structure is the one to which the parallel start relaxed. The list leaves out further states, from +13.3 up.", "Band gap (PBEsol): none, so it is a metal. Its Fermi level lies about 0.6 eV above a gap of about 1.2 eV, with 12 electrons between them for every 80 atoms, and about 0.3 eV below a gap of about 0.6 eV, with 12 holes between them for every 80 atoms. The density of states at the Fermi level, averaged over about 0.1 eV, is 0.89 per eV per atom."]}, "run_times": {"this_calculation": ["The learned potential PET-OMat, first guess at the structure, which DFT may not use (80 atoms): 12 s on 4 vCPUs (Intel Xeon).", "PBEsol single point, 27 runs (spin-polarised): from 12 s (80 atoms, 3×3×3 k-mesh) to 4.4 min (80 atoms, 5×5×5 k-mesh) on 16 vCPUs, summing to 23 min.", "PBEsol single point (80 atoms, 3×3×3 k-mesh, light settings): 63 s on 4 vCPUs (Intel Xeon).", "PBEsol relaxation (80 atoms, 4×4×4 k-mesh, spin-polarised, 6 steps): 35 s on 16 vCPUs (AMD EPYC).", "PBEsol single point with band energies (80 atoms, 5×5×5 k-mesh, bands at 32 k-points, spin-polarised): 3.8 min on 16 vCPUs (Intel Xeon).", "Together these used 7.3 vCPU-hours."]}}